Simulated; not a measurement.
{"formula": "LaNiF7", "space_group": "P2_1/c", "property": "Bader charges", "method": {"name": "r²SCAN+U (U = 2.4 eV on Ni), with Bader's analysis of the density", "program": "our DFT code", "known_error": "In our tests on over 100 crystals, our DFT code's and VASP's mean charges of an element differed by 0.01 e in the median, and by about 0.3 e at most, in perchlorates, where our DFT code's match a calculation with all the electrons."}, "notes": ["Sites are numbered by element in the order of the structure's list, and are given only where an element's atoms differ by 0.05 e or more.", "A Bader charge is not an oxidation state: in a salt it's usually smaller, and in an alloy it also counts how the atoms share the space.", "Our own script averages the atoms' charges, and gives any maximum of the density on a bond between two like atoms of a non-metal or metalloid to those atoms.", "The remaining notes are on the crystal's structure and ground state.", "In a compound of low-spin Fe, Co or Ni without moments, the gap in r²SCAN+U can be too wide as well as too narrow."], "structure": {"cell": {"a": 9.049, "b": 5.322, "c": 12.073, "beta": 119.08}, "sites": [["La", "4e", 0.1912, 0.2352, 0.2611], ["Ni", "4e", 0.2777, 0.743, 0.0421], ["F", "4e", 0.0402, 0.6377, 0.7215], ["F", "4e", 0.0537, 0.7378, 0.9568], ["F", "4e", 0.2709, 0.5715, 0.1657], ["F", "4e", 0.2739, 0.0264, 0.1177], ["F", "4e", 0.2842, 0.0419, 0.4683], ["F", "4e", 0.2898, 0.5837, 0.4215], ["F", "4e", 0.5017, 0.7393, 0.131]], "relaxed_in": "r²SCAN+U (U = 2.4 eV on Ni)", "starting_structure": "a guess, made by putting other elements into another crystal's structure, and relaxing or resizing it with learned potentials"}, "values": {"mean_charges_e": {"La": 2.44, "Ni": 1.93, "F": -0.62}, "charges_of_unlike_sites_e": {"F1": -0.76, "F2": -0.6, "F3": -0.61, "F4": -0.6, "F5": -0.6, "F6": -0.6, "F7": -0.61}, "mean_basin_volumes_Å3": {"La": 17.7, "Ni": 6.0, "F": 14.2}}, "ground_state": {"method": "r²SCAN+U", "program": "our DFT code", "energy_above_hull_meV_per_atom": 0, "magnetic_order": "none"}, "notes_on_the_results": {"notes": ["The basins leave out 3% of the cell, where the density is under 0.001 electrons per bohr³."]}, "run_times": {"this_property": ["Our DFT code, r²SCAN+U single point with Bader charges (36 atoms, 72 k-points): 72 s on 16 vCPUs (Intel Xeon)."]}}